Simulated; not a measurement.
{"formula": "CrI3", "space_group": "C2/m", "property": "band gap", "method": {"name": "HSE06, without phonons or spin–orbit coupling, but for the values that name the coupling", "program": "dft", "known_error": "In our tests on 44 magnetic insulators of 3d metals, HSE06 missed the measured gap, mostly an edge of absorption, by 0.7 eV on average, and was usually too wide."}, "notes": ["The least direct gap is taken within one spin.", "HSE06's band edges were sought on its k-mesh, at points where the ground state's bands lie at or near their edges, and where its own levels pointed to a narrower gap. So a place that symmetry doesn't fix is usually taken from those bands, and is only rough.", "That is with the moments along c, and is only an estimate, since a magnet's band edges may be other states in the two methods.", "Coordinates of k are in the reciprocal axes of the conventional cell.", "The remaining notes are on the crystal's structure and ground state.", "r²SCAN+U+rVV10 can choose the wrong magnetic order, or give one to a crystal that really has none."], "caution": "The crystal's structure or ground state is in some doubt; see the notes after the results.", "structure": {"cell": {"a": 6.915, "b": 11.972, "c": 7.027, "beta": 108.31}, "sites": [["Cr", "4g", 0, 0.1666, 0], ["I", "4i", 0.2229, 0, 0.2378], ["I", "8j", 0.2498, 0.1756, 0.7657]], "relaxed_in": "r²SCAN+U+rVV10 (U = 1 eV on Cr)", "starting_structure": "a calculated one from the Open Quantum Materials Database"}, "values": {"band_gap_eV": 1.74, "gap_type": "indirect", "valence_top_at": "Γ", "conduction_bottom_at": "near k = (0.21, 1, 0.33)", "least_direct_gap_eV": 1.84, "least_direct_gap_at": "Γ", "band_gap_with_spin_orbit_eV": 1.47, "sizes_of_the_largest_moments_within_atomic_spheres_μB": {"Cr": 3.18}}, "measured": ["Measured: optical gap 1.14 eV (single crystal, 300 K, transmittance and reflectance).", "Measured on CrI3 (R-3): ordered moment 3 μB (for Cr, 4 K, neutron powder diffraction)."], "ground_state": {"method": "r²SCAN+U+rVV10", "program": "dft", "energy_above_hull_meV_per_atom": 0, "band_gap_eV": 1.07, "band_gap_with_spin_orbit_eV": 0.8, "magnetic_order": "ferromagnetic", "kind_of_order_is_decided_in_this_method": false}, "notes_on_the_results": {"notes": ["Both edges belong to the majority spin.", "The gap with spin–orbit coupling is HSE06's, less the 0.27 eV that the coupling takes from the gap in r²SCAN+U+rVV10 on this structure.", "The remaining notes are on the crystal's structure and ground state.", "The magnetic order is undecided, since the lowest states are too close to rank with confidence.", "The gap depends on the order: in r²SCAN+U+rVV10 and on the same k-points, another state, with opposed spins and no net moment, has a gap that is 0.21 eV wider."]}, "run_times": {"this_property": ["HSE06 single point with band energies (8 atoms, 3×3×3 k-mesh, bands at 8 k-points, spin-polarised): 48 s on 16 vCPUs (AMD EPYC)."]}}